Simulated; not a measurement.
{"formula": "SrCa4O5", "space_group": "C2/m", "property": "point defect", "of": {"defect": "Sr vacancy"}, "method": {"name": "r²SCAN supercell at one k-point, searched from several starting structures in PBEsol, corrected for its size, and set against HSE06's band edges", "program": "VASP 6.6.1, with our DFT code for the band edges and the permittivity, and pydefect 0.10.1 for the correction", "known_error": "This sort of defect wasn't checked systematically, but donors' levels deeper than 0.1 eV were 0.4 eV from measured ones on average, and anion vacancies' 0.6 eV, and localised holes were up to 0.8 eV too deep; formation energies were 0.5 eV off for Schottky and Frenkel pairs, nearly all in halides, and a like calculation of neutral oxygen vacancies was 0.8 eV off."}, "notes": ["Charges from +2 to −2 were calculated, in a supercell of 80 atoms whose images lie 10.9 Å apart. There, at one mean-value k-point, away from Γ, VASP relaxed 23 defect structures with PBEsol, and then, with r²SCAN, the best at each charge that the defect held. A relaxation stops, often at its first step in the second functional, once it is predicted to gain under 4 meV more in the first or 8 meV in the second, and that gain is counted. One that runs out of steps may have up to 50 meV left. The size correction (after Kumagai and Oba) uses a static permittivity of 15.0 to 16.1 by axis.", "The remaining notes are on the crystal's structure and ground state.", "The gap in r²SCAN is typically 20 to 30% too narrow, by our tests."], "caution": "Some of these results are doubtful; see the notes after them.", "values": {"host_band_gap_eV": 5.16, "stable_charges": null, "transition_levels": [{"charges": "0/-1", "above_valence_band_eV": null, "below_conduction_band_eV": null}, {"charges": "-1/-2", "above_valence_band_eV": 1.32, "below_conduction_band_eV": 3.84, "kind": "hole localised at the defect"}], "formation_energy_with_fermi_level_at_valence_band_top_eV": {"+2": 3.48, "+1": 3.62, "0": null, "-1": 4.13, "-2": 5.45}, "formation_energy_with_fermi_level_in_mid_gap_eV": 0.29, "growth_for_these_energies": {"favours_the_defect": "most", "chemical_potentials_from_elements_at_0_K_eV": {"Sr": -4.85}, "in_equilibrium_with": ["the phases into which the crystal would decompose, in its place", "O₂ gas at 1000 K and 1 bar", "solid SrO from the Materials Project"]}, "opposite_growth": {"chemical_potentials_from_elements_at_0_K_eV": {"Sr": 0.0}, "in_equilibrium_with": ["the phases into which the crystal would decompose, in its place", "elemental Sr"], "adds_to_formation_energy_eV": 4.85}, "unpaired_electrons": {"-1": 1, "-2": 0}, "capture_of_a_carrier": {"charge_before": -1, "captures": "electron", "zero_phonon_line_eV": 3.84, "relaxation_energy_eV": 1.02, "mean_phonon_energy_meV": 50, "huang_rhys_factor": 20.5, "classical_barrier_to_nonradiative_capture_eV": 1.95, "emission_peak_if_radiative_eV": 2.82, "emission_width_at_300_K_eV": 0.61}}, "structure": {"cell": {"a": 11.429, "b": 3.44, "c": 8.452, "beta": 119.49}, "sites": [["Sr", "2a", 0, 0, 0], ["Ca", "4i", 0.1979, 0, 0.7962], ["Ca", "4i", 0.399, 0, 0.5952], ["O", "2c", 0, 0, 0.5], ["O", "4i", 0.2039, 0, 0.3082], ["O", "4i", 0.3951, 0, 0.1074]], "relaxed_in": "r²SCAN", "starting_structure": "a calculated one from the Alexandria database"}, "ground_state": {"method": "r²SCAN", "program": "our DFT code", "energy_above_hull_meV_per_atom": 20, "magnetic_order": "none"}, "notes_on_the_results": {"notes": ["Aligned by the mean electrostatic potential, HSE06's valence-band top lies 0.73 eV below r²SCAN's, and its conduction-band bottom 0.37 eV above r²SCAN's, whose gap is 4.06 eV with the supercell's settings. Unless it is said below, a deep level stays put while those edges move, so its depth changes by that edge's shift.", "The level (0/−1) isn't given: a further hole may well be held like the one before it, but this method can't show how deeply. At the level (−1/−2) the hole is localised on a single O (one with 5 Ca neighbours). Its energy is taken from the orbital that it empties, in the distorted cell with that orbital filled, since r²SCAN would spread it out, and moves with the valence-band top from r²SCAN to HSE06.", "At a charge of −2, its 6 nearest O (at first 2.50 Å away) move about 0.15 Å outwards. At a charge of +1, with one unpaired electron and 76% of the atoms' spin on three O, one O atom nearby moves 2.4 Å, into the empty site, and then has 1 O at 1.44 Å. At a charge of +2, one O atom nearby moves 2.1 Å, into the empty site, and then has 2 O at 1.50 Å. At a charge of −1 the defect has the localised hole. 82% of its orbital is on one O. The O's 5 bonds to Ca, of 2.25 to 2.38 Å, lengthen by between 0.10 and 0.14 Å.", "These energies put the crystal 20 meV per atom above its competing phases of other formulas, which is within the functional's error, so it is taken as level with them, which narrows the chemical potentials' range or fixes them.", "At a charge of −1 the defect can capture an electron from the conduction-band bottom, which frees 3.84 eV. The atoms then move, by 1.8 amu^½ Å in mass-weighted distance, and give 1.02 eV to phonons, so the emission peaks at 2.82 eV. Of that relaxation, 0.39 eV is the correction for the cell's size, mostly for the ions' polarisation beyond it. The motion and its forces are only those within the cell. By the forces that set off that motion, the phonons' mean energy is 50 meV, and so the Huang–Rhys factor is 20. That makes the band 0.53 eV wide at half its height in the cold, and 0.61 eV at 300 K. The two states' parabolas cross 2.0 eV up, which is the classical barrier to capture without light. Any error in HSE06's gap passes into these energies. Stiff modes rule the phonons' mean energy, so the Huang–Rhys factor is a lower bound. In our tests in GaN, this method's emission peaks were 0.15 to 0.9 eV too low.", "At a charge of +2 at least one starting structure didn't settle, or rearranged the whole cell, and is left out. At a charge of 0 or above, the vacancy's holes can bond the anions around it in many ways. So further starting structures brought those anions together, or moved one towards the empty site. The most promising new structures, if any, were also relaxed in r²SCAN, and count where it finds them clearly lower. A still lower one isn't ruled out.", "These further numbers aren't settled. By r²SCAN's own states, at +2, +1, 0, −1 and −2, without the trapped one, the metastable (0/−1) lies 0.38 eV above the valence-band top, and (+1/−2) lies 0.61 eV above the valence-band top. A carrier in a wide orbital is counted from its band edge there, and moves with it from r²SCAN to HSE06. The energy of so spread a hole depends on the cell. At its one k-point, the perfect crystal's highest filled level lies 0.15 eV below the valence-band top.", "By this method a hole also traps itself in the perfect crystal, by 0.26 eV, so no more than the rest of its depth binds it to the defect. Whether a charge more positive than 0 is stable isn't known, since that turns on an energy that this method can't give.", "These numbers aren't settled, and are only for information. The charges that came out stable are +2, +1, −1 and −2. With the Fermi level at the valence-band top, the formation energy came out at 4.05 eV or less at a charge of 0. A bound isn't a run's energy, but that of the next charge with a weakly bound carrier added. Counted from the valence-band top, the runs put the level (+2/+1) at 0.15 eV and the level (+1/−1) at 0.25 eV.", "O₂ is taken as no richer than at 1000 K and 1 bar, and all else is at 0 K. With the Fermi level less than 2.44 eV below the conduction-band bottom its energy is below zero, so it would form until it had pushed the Fermi level back.", "Only the nearest neighbours are listed, so longer bonds may be left out. HSE06 often makes so wide a gap too narrow, by a few tenths of an eV or, in the widest, by over 2 eV, so levels may lie further from one edge or both than is given, and one just inside the true gap may be missed. The edges' error also passes into the formation energies of charged states, and of those with a shallow or localised carrier."]}, "run_times": {"this_property": ["Our DFT code, r²SCAN single point (10 atoms, 81 k-points): 8 s on 4 vCPUs (AMD EPYC).", "Our DFT code, HSE06 single point (10 atoms, 36 k-points): 27 s on 16 vCPUs (AMD EPYC).", "Our DFT code, r²SCAN single point with band energies (10 atoms, 144 k-points, bands at 4 k-points): 10 s on 4 vCPUs (AMD EPYC).", "Our DFT code, r²SCAN DFPT Γ-point phonons, permittivity and Born charges with their ground state (10 atoms, 81 k-points, further k-points of its own for the field's response): 19 s on 16 vCPUs (AMD EPYC).", "pydefect, finite-size charge corrections, 25 runs: 2 to 5 s each on 4 vCPUs, summing to 65 s.", "Its runs, timed or not, include those on the perfect crystal, and any on an element, but not those behind its hull of competing phases."]}}